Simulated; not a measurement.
{"material": "amorphous SiO₂/largely crystalline HfO₂ with an oxide layer of 50% B and 50% Lu", "family": "dipole layers between amorphous silica and largely crystalline hafnia", "design": {"dopant": "B", "codopant": "Lu", "share": 50}, "added_cations_1e14_per_cm2": {"B": 3.63, "Lu": 3.63}, "method": "Learned potentials made this structure. NEP89 quenched the two films, and PET-MAD relaxed them, and then, with every mass set to 25 u, melted the middle of the stack at 5000 K, held it at 3200 K for 4.5 ps, cooled it to 1400 K in 9 ps and then to 100 K, and relaxed it. r²SCAN at 500 eV (PAW, Γ point, dipole correction) then relaxed it for up to 12 steps, towards 0.12 eV/Å. Atoms tagged 0 stayed where the potentials put them, and those tagged 2 moved as one body. The undoped stacks' and crystalline oxides' values were calculated beforehand in the DFT code, with the same PAW files. A threshold shift is the vacuum step of a blank, which is the same stack with a layer of HfO₂, less this stack's.", "check_against_measurements": "This method missed its check: for six elements, differences between mean shifts were 0.32 V off, where 0.25 was allowed and predicting no change gives 0.44. That supports a large change's direction, and not its size. The other quantities are unchecked. No measured shift was compared for B. No measured shift was compared for Lu.", "limits": "There is no silicon channel, gate metal or fixed charge, and the layer was put at the interface by hand. The potentials have no explicit long-range electrostatics. PET-MAD's energies favour large dipoles more than r²SCAN's do, so it probably exaggerates differences between layers. The slab's free faces can set its gap. The melt's height is fixed by an assumed volume for each oxide, which the added thickness mostly repeats.", "note": "This is one small glass. Its step scatters from glass to glass by 0.6 to 1.2 V, depending on the layer, so only the mean of many is a prediction. A state's shares are as the DFT code divides it among the atoms, and another division would give other shares.", "zero_of_the_shifts": "The blank only adds HfO₂ to HfO₂, which should shift nothing, yet its vacuum step lies 0.26 ± 0.05 V from that of the stack with no layer, for an unknown cause. So the zero of these shifts is unsure by about that much, and those from the blank were mostly more negative than the measured ones. This layer's mean shift is negative from the blank and positive from the stack with no layer, so the calculation doesn't show which way it moves a threshold.", "threshold_shift_of_all_cells_V": {"mean": -0.141, "standard_error": 0.079, "cells": 125, "mean_from_the_stack_with_no_layer": 0.133}, "r2SCAN": {"vacuum_step_hafnia_less_silica_eV": -0.059, "slab_gap_eV": 3.411, "highest_filled_state_shares": {"O": 0.96, "Si": 0.0, "Hf": 0.04, "Lu": 0.0, "B": 0.0}, "lowest_empty_state_shares": {"O": 0.47, "Si": 0.01, "Hf": 0.5, "Lu": 0.02, "B": 0.01}, "threshold_shift_V": -1.329, "largest_force_left_eV_per_angstrom": 0.76, "dopants": {"B": {"effective_coordination_number": 2.96, "oxygen_bond_angstrom": 1.379, "share_of_its_oxygens_on_Si": 0.08, "share_of_its_oxygens_on_Hf": 0.67}, "Lu": {"effective_coordination_number": 5.48, "oxygen_bond_angstrom": 2.244, "share_of_its_oxygens_on_Si": 0.17, "share_of_its_oxygens_on_Hf": 0.72}}, "Si_O_Si_bridges": 47, "oxygens_on_one_Si": 3, "O_O_bonds": 0}, "structure_from_the_learned_potentials": {"cell_angstrom": [10.5, 10.5, 29.0], "elements": "O O O Si O O Si Si O O O O O O Si O O Si Si O O O Si O O Si Si Si Si O O O Si Si O O O O O O O O O Si O Si O O O O O O Si Si Si O Si O Si O Si O O Si O Si Si O O O O O O O Hf O O O Hf O O O Hf O O O O Hf Hf Hf O Hf Hf Hf O Hf Hf O Hf O Hf Hf O O O Hf Hf O O O O O Hf O O O Hf O O O Hf Hf O Hf O Hf Hf O O O O O O O O O Hf O O O O O O O O O O O Lu B O Lu O O O B O O Lu O Lu O B B", "tags": "00101011101100111000011000001111010101111000110011001100011111110000110021212221121112122211212111211121221221111212221222212111111222112222121211111111111111111111", "positions_angstrom": [[1.993, 1.491, 8.974], [4.124, 2.274, 7.577], [2.217, 8.477, 12.869], [9.264, 4.665, 6.052], [8.981, 8.914, 10.34], [5.684, 2.677, 5.545], [4.653, 9.999, 9.65], [3.573, 4.099, 11.3], [8.024, 0.784, 10.408], [8.797, 4.752, 7.607], [7.317, 8.204, 12.677], [0.856, 5.704, 9.712], [2.145, 7.383, 8.037], [10.11, 0.345, 8.729], [6.403, 5.276, 10.74], [9.866, 8.981, 12.793], [3.391, 3.683, 9.765], [0.971, 0.713, 7.966], [4.201, 2.12, 5.971], [4.209, 0.537, 5.609], [8.827, 8.846, 6.062], [3.674, 2.708, 12.138], [8.712, 10.24, 9.36], [0.707, 1.694, 6.683], [6.186, 9.282, 6.042], [2.077, 8.446, 6.804], [9.853, 7.606, 6.372], [4.667, 9.713, 6.43], [4.536, 1.374, 11.778], [4.764, 8.074, 12.347], [7.69, 4.84, 11.655], [6.623, 4.632, 9.264], [0.854, 7.152, 9.001], [8.87, 3.752, 11.364], [7.365, 2.613, 7.676], [5.003, 4.852, 11.432], [4.688, 10.034, 8.018], [3.434, 9.203, 10.41], [0.031, 6.751, 11.94], [0.852, 8.295, 10.179], [3.942, 0.085, 12.551], [10.065, 7.369, 7.998], [2.804, 2.816, 5.398], [7.881, 3.848, 8.594], [4.549, 1.05, 10.171], [7.63, 1.231, 11.913], [1.689, 9.894, 7.409], [1.978, 3.761, 7.675], [10.37, 4.199, 11.7], [6.429, 6.868, 10.612], [3.549, 8.567, 6.129], [7.71, 10.076, 8.065], [3.467, 9.059, 12.084], [0.817, 5.438, 11.313], [2.926, 2.761, 8.544], [8.186, 3.61, 5.379], [1.425, 3.113, 6.29], [6.0, 9.375, 10.411], [8.355, 9.187, 13.488], [7.93, 0.171, 13.057], [6.15, 8.168, 11.52], [3.35, 6.214, 15.107], [6.095, 1.714, 12.126], [10.181, 8.285, 11.325], [9.304, 6.249, 5.636], [7.235, 2.443, 6.054], [7.643, 9.903, 6.455], [7.726, 0.898, 5.763], [8.821, 3.35, 9.803], [2.334, 5.056, 11.811], [0.268, 4.088, 5.719], [0.856, 7.983, 5.821], [8.376, 4.828, 23.568], [9.605, 8.588, 19.82], [1.831, 3.075, 23.192], [4.072, 9.725, 17.587], [8.373, 1.329, 23.564], [0.36, 10.077, 21.807], [9.746, 8.326, 22.093], [1.368, 9.957, 18.89], [8.116, 9.161, 15.11], [0.358, 3.078, 21.805], [7.743, 0.338, 16.541], [7.538, 1.291, 18.399], [9.718, 3.057, 17.765], [3.083, 10.083, 21.609], [4.518, 8.621, 19.852], [1.832, 10.076, 23.194], [1.832, 6.575, 23.188], [7.083, 6.576, 23.196], [1.332, 2.987, 19.268], [0.575, 1.374, 18.241], [4.498, 8.328, 22.091], [3.288, 10.162, 19.424], [3.126, 8.328, 23.56], [5.345, 8.203, 17.995], [5.722, 4.966, 18.342], [6.728, 6.615, 17.736], [7.079, 3.076, 23.193], [0.586, 1.297, 16.162], [8.284, 3.061, 19.363], [0.183, 8.461, 17.92], [0.683, 1.327, 23.62], [6.963, 3.795, 17.255], [3.126, 4.826, 23.559], [9.746, 1.326, 22.093], [6.716, 3.5, 15.414], [5.935, 8.33, 23.621], [5.608, 3.075, 21.803], [6.711, 4.183, 19.763], [9.626, 1.284, 19.89], [4.288, 1.334, 19.972], [4.158, 0.903, 16.361], [3.085, 6.578, 21.605], [9.303, 7.02, 14.614], [5.61, 6.578, 21.806], [4.493, 1.326, 22.093], [0.685, 4.829, 23.618], [10.027, 6.586, 17.75], [8.334, 10.077, 21.609], [7.081, 10.076, 23.193], [9.744, 4.827, 22.093], [8.376, 8.326, 23.566], [3.268, 2.98, 19.384], [0.685, 8.324, 23.619], [0.37, 4.944, 18.465], [8.368, 10.083, 19.498], [9.558, 4.567, 19.923], [1.992, 5.889, 19.175], [2.786, 1.432, 17.933], [4.093, 3.805, 17.685], [8.333, 6.576, 21.61], [0.36, 6.576, 21.799], [5.934, 4.826, 23.618], [8.118, 2.037, 15.478], [4.149, 6.522, 18.336], [4.497, 4.826, 22.089], [5.932, 1.326, 23.619], [3.079, 3.072, 21.606], [3.125, 1.328, 23.568], [4.08, 4.883, 19.93], [8.33, 3.08, 21.609], [5.922, 0.191, 15.957], [5.612, 10.078, 21.8], [5.653, 5.456, 15.258], [8.425, 4.857, 15.036], [1.073, 8.366, 16.203], [7.045, 9.261, 18.156], [1.231, 7.369, 14.434], [1.677, 1.459, 15.292], [8.567, 2.496, 12.318], [3.1, 4.137, 15.732], [5.208, 7.676, 15.854], [1.743, 2.696, 14.713], [1.279, 4.323, 16.762], [9.507, 5.692, 14.61], [0.248, 5.19, 14.423], [4.86, 2.672, 15.429], [10.251, 3.314, 15.598], [9.518, 10.156, 17.654], [7.39, 6.971, 15.737], [2.667, 0.537, 15.182], [3.322, 5.889, 19.241], [4.667, 6.498, 15.372]]}, "structure_after_r2SCAN": {"cell_angstrom": [10.5, 10.5, 29.0], "elements": "O O O Si O O Si Si O O O O O O Si O O Si Si O O O Si O O Si Si Si Si O O O Si Si O O O O O O O O O Si O Si O O O O O O Si Si Si O Si O Si O Si O O Si O Si Si O O O O O O O Hf O O O Hf O O O Hf O O O O Hf Hf Hf O Hf Hf Hf O Hf Hf O Hf O Hf Hf O O O Hf Hf O O O O O Hf O O O Hf O O O Hf Hf O Hf O Hf Hf O O O O O O O O O Hf O O O O O O O O O O O Lu B O Lu O O O B O O Lu O Lu O B B", "tags": "00101011101100111000011000001111010101111000110011001100011111110000110021212221121112122211212111211121221221111212221222212111111222112222121211111111111111111111", "positions_angstrom": [[1.993, 1.491, 8.974], [4.124, 2.274, 7.577], [2.282, 8.644, 12.707], [9.264, 4.665, 6.052], [9.009, 8.842, 10.213], [5.684, 2.677, 5.545], [4.744, 10.065, 9.625], [3.57, 4.098, 11.274], [8.093, 0.702, 10.496], [8.797, 4.752, 7.607], [7.391, 8.269, 12.512], [0.884, 5.693, 9.682], [2.145, 7.383, 8.037], [10.11, 0.345, 8.729], [6.386, 5.261, 10.721], [9.963, 9.115, 12.638], [3.392, 3.7, 9.742], [0.971, 0.713, 7.966], [4.201, 2.12, 5.971], [4.209, 0.537, 5.609], [8.827, 8.846, 6.062], [3.772, 2.708, 12.077], [8.72, 10.218, 9.354], [0.707, 1.694, 6.683], [6.186, 9.282, 6.042], [2.077, 8.446, 6.804], [9.853, 7.606, 6.372], [4.667, 9.713, 6.43], [4.698, 1.412, 11.772], [4.807, 8.088, 12.229], [7.586, 4.673, 11.687], [6.616, 4.614, 9.251], [0.854, 7.152, 9.001], [8.865, 3.703, 11.345], [7.365, 2.613, 7.676], [4.962, 4.916, 11.404], [4.688, 10.034, 8.018], [3.492, 9.321, 10.347], [0.033, 6.808, 11.817], [0.919, 8.338, 10.116], [4.12, 0.112, 12.516], [10.065, 7.369, 7.998], [2.804, 2.816, 5.398], [7.881, 3.848, 8.594], [4.733, 1.114, 10.157], [7.77, 1.148, 12.024], [1.689, 9.894, 7.409], [1.978, 3.761, 7.675], [10.319, 4.259, 11.668], [6.503, 6.838, 10.568], [3.549, 8.567, 6.129], [7.71, 10.076, 8.065], [3.579, 9.15, 11.993], [0.804, 5.458, 11.283], [2.926, 2.761, 8.544], [8.186, 3.61, 5.379], [1.425, 3.113, 6.29], [6.065, 9.355, 10.307], [8.483, 8.986, 13.52], [8.071, 0.128, 13.215], [6.215, 8.171, 11.43], [3.251, 6.374, 14.592], [6.248, 1.736, 12.187], [10.224, 8.354, 11.228], [9.304, 6.249, 5.636], [7.235, 2.443, 6.054], [7.643, 9.903, 6.455], [7.726, 0.898, 5.763], [8.822, 3.321, 9.786], [2.306, 5.02, 11.809], [0.268, 4.088, 5.719], [0.856, 7.983, 5.821], [7.9, 4.986, 23.018], [9.124, 8.729, 19.257], [1.355, 3.233, 22.642], [3.863, 10.1, 17.153], [7.897, 1.486, 23.014], [-0.116, 10.234, 21.257], [9.27, 8.483, 21.544], [0.904, 10.054, 18.414], [7.961, 9.144, 15.11], [-0.118, 3.235, 21.255], [7.41, 0.588, 15.936], [7.132, 1.478, 17.808], [9.286, 3.286, 17.221], [2.607, 10.241, 21.059], [3.984, 8.689, 19.3], [1.356, 10.234, 22.645], [1.356, 6.732, 22.638], [6.607, 6.733, 22.646], [0.825, 3.219, 18.753], [0.142, 1.52, 17.738], [4.022, 8.486, 21.541], [2.832, 10.305, 18.896], [2.65, 8.486, 23.011], [4.911, 8.385, 17.489], [5.255, 5.07, 17.805], [6.248, 6.764, 17.584], [6.603, 3.233, 22.643], [0.252, 1.507, 15.653], [7.88, 3.208, 18.851], [-0.29, 8.664, 17.438], [0.207, 1.484, 23.071], [6.568, 4.29, 16.546], [2.65, 4.983, 23.009], [9.27, 1.484, 21.543], [6.377, 3.838, 14.706], [5.459, 8.487, 23.071], [5.132, 3.232, 21.253], [6.182, 4.14, 19.145], [9.16, 1.467, 19.372], [3.84, 1.491, 19.45], [3.947, 1.415, 16.118], [2.609, 6.735, 21.055], [9.078, 7.348, 14.1], [5.134, 6.735, 21.256], [4.017, 1.483, 21.543], [0.209, 4.986, 23.068], [9.359, 6.757, 17.053], [7.858, 10.234, 21.06], [6.605, 10.234, 22.643], [9.268, 4.984, 21.544], [7.9, 8.484, 23.016], [2.743, 3.109, 18.904], [0.209, 8.481, 23.069], [-0.129, 5.122, 17.889], [7.902, 10.259, 18.949], [9.073, 4.779, 19.36], [1.436, 6.213, 18.551], [2.236, 1.527, 17.584], [3.744, 3.57, 17.077], [7.857, 6.734, 21.06], [-0.116, 6.733, 21.249], [5.458, 4.984, 23.068], [7.796, 2.371, 14.987], [3.617, 6.621, 17.6], [4.021, 4.984, 21.539], [5.456, 1.483, 23.069], [2.603, 3.229, 21.056], [2.649, 1.485, 23.019], [3.488, 5.049, 19.26], [7.854, 3.237, 21.059], [5.584, 0.64, 15.418], [5.136, 10.235, 21.25], [5.634, 5.817, 14.475], [8.377, 5.148, 14.576], [0.954, 8.5, 15.948], [6.649, 9.402, 17.617], [1.274, 7.562, 14.2], [1.38, 1.752, 14.857], [8.748, 2.429, 12.309], [2.691, 4.344, 15.131], [5.004, 7.824, 15.473], [1.344, 2.928, 14.156], [0.95, 4.472, 16.321], [9.397, 6.011, 14.185], [0.182, 5.589, 14.125], [4.563, 3.106, 14.82], [9.862, 3.498, 15.074], [9.162, 10.415, 17.168], [7.369, 7.0, 15.788], [2.498, 0.999, 14.91], [2.777, 6.084, 18.542], [4.603, 6.706, 14.791]]}, "run_times": ["melt and quench of 2 cells with the learned potential PET-MAD, 64 runs (164 atoms): 3,859 to 5,714 s each on 4 vCPUs (AMD EPYC, Intel Xeon).", "r²SCAN relaxation, 127 runs (164 atoms): 118 to 786 s each on 16 vCPUs (AMD EPYC, Intel Xeon).", "HSE06 single point, 4 runs (164 atoms): 453 to 815 s each on 16 vCPUs (AMD EPYC, Intel Xeon)."]}